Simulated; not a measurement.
{"formula": "Ag2Ga", "space_group": "P-62m", "property": "orbital make-up of the electronic states", "method": {"name": "r²SCAN, with Löwdin's projections of the states", "program": "our DFT code", "known_error": "In our tests on 61 crystals, our DFT code and VASP agreed within 0.05 eV on a centre and 1 point on a share nine times in ten, but another choice of orbitals often changes a share by 10 to 60% of itself, and typically moves a centre by 0.1 eV, or by 0.3 for an early metal's d and 0.7 for a metal's p."}, "notes": ["Our DFT code projects the states on free atoms' orbitals, made orthogonal by Löwdin's method, and our own script averages over energy, so counts and shares are approximate.", "A shell's centre is the mean energy of the middle 80% of its filled states, over all its element's atoms, and its marks are the means around their 10% and 90% points. Its count includes its share of the bonds, so a formally empty shell has one too.", "Energies are from the Fermi level, and states are counted down to −12 eV, or −17 for Ga 4s and Ga 4p. A shell may have gaps between its marks, so its centre is a mean and needn't be a level. Weight in a distant band can pull a mark far out, and the centre too.", "Densities of states are of both spins, and are converged to about 5%, except beside narrow peaks and in dips. Those at the Fermi level are averaged over about 0.1 eV, so beside a steep edge they take in its tail.", "The rest of the states lies in shells that aren't named, such as most elements' outer s, or in no orbital, as between the atoms. Most metals' empty p shells aren't projected on, so their neighbours' counts and shares take in part of that weight."], "caution": "The crystal's structure or ground state is in some doubt; see the notes after the results.", "values": {"filled_shells": {"Ag 4d": {"electrons_per_atom": 9.8, "centre_eV": -5.37, "lower_mark_eV": -6.6, "upper_mark_eV": -4.1}, "Ga 4s": {"electrons_per_atom": 1.4, "centre_eV": -6.66, "lower_mark_eV": -9.4, "upper_mark_eV": -1.6}, "Ga 4p": {"electrons_per_atom": 2.5, "centre_eV": -3.7, "lower_mark_eV": -7.4, "upper_mark_eV": -0.7}}, "states_at_the_fermi_level_per_eV_per_atom": 0.31, "mean_states_per_eV_per_atom_in_ranges_from_the_fermi_level": {"−1.5 to 0 eV": 0.25, "−0.3 to 0 eV": 0.26, "0 to 0.3 eV": 0.31, "0 to 1.5 eV": 0.26}, "shares_at_the_fermi_level_percent": {"Ga 4p": 53, "Ag 4d": 16, "Ga 4s": 11, "the rest": 20}, "states_at_the_fermi_level_per_eV_per_atom_of_its_element": {"Ag 4d": 0.073, "Ga 4s": 0.1, "Ga 4p": 0.5}}, "structure": {"cell": {"a": 7.752, "c": 2.899}, "sites": [["Ag", "3f", 0.3634, 0, 0], ["Ag", "3g", 0.6962, 0, 0.5], ["Ga", "1a", 0, 0, 0], ["Ga", "2d", "1/3", "2/3", 0.5]], "relaxed_in": "r²SCAN", "starting_structure": "a calculated one from the Materials Project"}, "ground_state": {"method": "r²SCAN", "program": "our DFT code", "energy_above_hull_meV_per_atom": 1, "magnetic_order": "none"}, "notes_on_the_results": {"notes": ["Within 1.5 eV of the Fermi level the density of states, per eV and atom and averaged over about 0.1 eV, is highest (0.33) at +0.05 eV. Within 1.5 eV of the Fermi level it is lowest (0.19) at +1.20 eV.", "The remaining notes are on the crystal's structure and ground state.", "Only estimates put some other structures of this formula higher, so one may still be lower. They rest partly on a stored DFT result in VASP's r²SCAN, shifted by a fit to the scale of our DFT code's r²SCAN, and partly on a structure that a learned potential relaxed, and DFT didn't."]}, "run_times": {"this_property": ["Our DFT code, r²SCAN single point with density of states (9 atoms, 432 k-points, 2,300-point k-mesh for the density of states): 17 s on 16 vCPUs (AMD EPYC)."]}}